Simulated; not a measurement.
{"formula": "Na3Gd(BO3)2", "space_group": "P2_1/c", "property": "band gap", "method": {"name": "HSE06, without phonons or spin–orbit coupling", "program": "dft", "known_error": "In our tests on crystals other than halides to which it gave 4 to 6 eV, HSE06 missed 14 measured band gaps by 0.4 eV on average, nearly always too narrow, and 28 edges of absorption by as much, either way."}, "notes": ["HSE06 with spin–orbit coupling isn't set up here for magnets.", "The remaining notes are on the crystal's structure and ground state.", "r²SCAN can choose the wrong magnetic order, or give one to a crystal that really has none."], "caution": "The crystal's structure or ground state is in some doubt; see the notes after the results.", "structure": {"cell": {"a": 6.509, "b": 8.681, "c": 11.936, "beta": 122.56}, "sites": [["Na", "4e", 0.0779, 0.1846, 0.1034], ["Na", "4e", 0.0845, 0.0575, 0.3903], ["Na", "4e", 0.3284, 0.7332, 0.8453], ["Gd", "4e", 0.489, 0.6153, 0.6454], ["B", "4e", 0.0825, 0.1017, 0.8631], ["B", "4e", 0.3698, 0.5696, 0.1276], ["O", "4e", 0.1184, 0.6044, 0.629], ["O", "4e", 0.1247, 0.2165, 0.7978], ["O", "4e", 0.2511, 0.5187, 0.4157], ["O", "4e", 0.2881, 0.0788, 0.6184], ["O", "4e", 0.3213, 0.655, 0.0193], ["O", "4e", 0.4976, 0.6367, 0.2527]], "relaxed_in": "r²SCAN", "starting_structure": "a measured one from the Crystallography Open Database"}, "values": {"band_gap_eV": 5.64, "gap_type": "direct", "valence_top_at": "Γ", "conduction_bottom_at": "Γ", "least_direct_gap_eV": 5.64, "band_gap_with_spin_orbit_eV": null}, "ground_state": {"method": "r²SCAN", "program": "dft", "energy_above_hull_meV_per_atom": 0, "band_gap_eV": 4.5, "magnetic_order": "ferromagnetic", "kind_of_order_is_decided_in_this_method": false}, "notes_on_the_results": {"notes": ["Both edges belong to the majority spin.", "The remaining notes are on the crystal's structure and ground state.", "The magnetic order is undecided, since the lowest states are too close to rank with confidence."]}, "run_times": {"this_property": ["HSE06 single point with band energies (48 atoms, 12 k-points, bands at 6 k-points, spin-polarised): 55 s on 32 vCPUs (AMD EPYC)."]}}